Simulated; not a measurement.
{"formula": "Bi2Se3", "space_group": "C2/m", "property": "Bader charges", "method": {"name": "r²SCAN+rVV10, with Bader's analysis of the density", "program": "our DFT code", "known_error": "In our tests on over 100 crystals, our DFT code's and VASP's mean charges of an element differed by 0.01 e in the median, and by about 0.3 e at most, in perchlorates, where our DFT code's match a calculation with all the electrons."}, "notes": ["Sites are numbered by element in the order of the structure's list, and are given only where an element's atoms differ by 0.05 e or more.", "A Bader charge is not an oxidation state: in a salt it's usually smaller, and in an alloy it also counts how the atoms share the space.", "Our own script averages the atoms' charges, and gives any maximum of the density on a bond between two like atoms of a non-metal or metalloid to those atoms.", "The values leave out spin–orbit coupling.", "The remaining notes are on the crystal's structure and ground state.", "The ground state's two gaps alone don't show whether spin–orbit coupling has inverted the bands.", "Without spin–orbit coupling, the gap in r²SCAN+rVV10 of a compound of Pb, Bi or Po can be far wider than the real one, as it is in PbTe and Bi₂Te₃.", "With spin–orbit coupling a gap in r²SCAN+rVV10 is usually too narrow, unless the bands are inverted, so it needn't be nearer the real one than the gap without."], "values": {"mean_charges_e": {"Bi": 1.05, "Se": -0.7}, "charges_of_unlike_sites_e": {"Bi1": 1.02, "Bi2": 1.09, "Se1": -0.63, "Se2": -0.82, "Se3": -0.65}, "mean_basin_volumes_Å3": {"Bi": 25.1, "Se": 31.2}}, "structure": {"cell": {"a": 14.923, "b": 4.044, "c": 9.558, "beta": 93.79}, "sites": [["Bi", "4i", 0.0216, 0, 0.2916], ["Bi", "4i", 0.2331, 0, 0.6989], ["Se", "4i", 0.1705, 0, 0.1391], ["Se", "4i", 0.3597, 0, 0.5049], ["Se", "4i", 0.4323, 0, 0.1439]], "relaxed_in": "r²SCAN+rVV10", "starting_structure": "a calculated one from the Materials Cloud three-dimensional crystals database, as copied in the data set Massive Atomic Diversity"}, "ground_state": {"method": "r²SCAN+rVV10", "program": "our DFT code", "energy_above_hull_meV_per_atom": 61, "magnetic_order": "none"}, "notes_on_the_results": {"notes": ["The remaining notes are on the crystal's structure and ground state.", "The crystal lies 61 meV per atom above another structure of this formula, a measured one (COD 9011965) in space group R-3m."]}, "run_times": {"this_property": ["Our DFT code, r²SCAN+rVV10 single point with Bader charges (10 atoms, 144 k-points): 7 s on 16 vCPUs (AMD EPYC)."]}}